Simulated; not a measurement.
{"formula": "Ag6CoF12", "space_group": "P-1", "property": "Bader charges", "method": {"name": "r²SCAN+U (U = 2.3 eV on Co), with Bader's analysis of the density", "program": "our DFT code", "known_error": "In our tests on over 100 crystals, our DFT code's and VASP's mean charges of an element differed by 0.01 e in the median, and by about 0.3 e at most, in perchlorates, where our DFT code's match a calculation with all the electrons."}, "notes": ["Sites are numbered by element in the order of the structure's list, and are given only where an element's atoms differ by 0.05 e or more.", "A Bader charge is not an oxidation state: in a salt it's usually smaller, and in an alloy it also counts how the atoms share the space.", "Our own script averages the atoms' charges, and gives any maximum of the density on a bond between two like atoms of a non-metal or metalloid to those atoms.", "Electrons between the atoms, as in an electride, count as an atom's unless the density has a maximum there.", "The remaining notes are on the crystal's structure and ground state.", "r²SCAN+U can choose the wrong magnetic order, or give one to a crystal that really has none.", "With a U, an order of the d orbitals can distort a crystal far more than it really does."], "caution": "The crystal's structure or ground state is in some doubt; see the notes after the results.", "values": {"mean_charges_e": {"Ag": 1.06, "Co": 1.97, "F": -0.7}, "charges_of_unlike_sites_e": {"Ag1": 1.12, "Ag2": 1.0, "Ag3": 1.08, "F1": -0.72, "F2": -0.71, "F3": -0.68, "F4": -0.72, "F5": -0.68, "F6": -0.67}, "mean_basin_volumes_Å3": {"Ag": 17.4, "Co": 7.3, "F": 13.3}}, "structure": {"cell": {"a": 6.581, "b": 6.588, "c": 6.616, "alpha": 99.61, "beta": 100.1, "gamma": 100.07}, "sites": [["Ag", "2i", 0.1427, 0.2931, 0.5889], ["Ag", "2i", 0.2974, 0.5998, 0.1397], ["Ag", "2i", 0.4003, 0.8582, 0.7046], ["Co", "1a", 0, 0, 0], ["F", "2i", 0.0184, 0.9334, 0.7054], ["F", "2i", 0.0672, 0.2847, 0.9856], ["F", "2i", 0.1626, 0.627, 0.4223], ["F", "2i", 0.2949, 0.9809, 0.0679], ["F", "2i", 0.3686, 0.5664, 0.8195], ["F", "2i", 0.4196, 0.164, 0.6125]], "relaxed_in": "r²SCAN+U (U = 2.3 eV on Co)", "starting_structure": "a calculated one from the Alexandria database"}, "ground_state": {"method": "r²SCAN+U", "program": "our DFT code", "energy_above_hull_meV_per_atom": 3, "magnetic_order": "ferrimagnetic"}, "notes_on_the_results": {"notes": ["The remaining notes are on the crystal's structure and ground state.", "The crystal's relaxation began in space group R-3 with 19 atoms in the primitive cell, and didn't keep that symmetry.", "The crystal comes out as a metal with its U, which suits insulators: a U favours moments, and an order of charges or orbitals that would open a gap can be missed."]}, "run_times": {"this_property": ["Our DFT code, r²SCAN+U single point with Bader charges (19 atoms, 8×8×8 k-mesh, spin-polarised): 4.1 min on 16 vCPUs (AMD EPYC)."]}}